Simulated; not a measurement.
{"formula": "SrCa8As6", "space_group": "R-3", "property": "point defect", "of": {"defect": "O on As's site"}, "method": {"name": "HSE06 supercell at one k-point, with the atoms held where r²SCAN+rVV10 left them after a search in PBEsol, and corrected for its size", "program": "VASP 6.6.1, with our DFT code for the band gap and the permittivities, and pydefect 0.10.1 for the correction"}, "notes": ["Charges from +1 to −1 were calculated, in a supercell of 60 atoms whose images lie 12.0 Å apart. There, at one mean-value k-point, away from Γ, VASP relaxed 14 defect structures with PBEsol, and then, with r²SCAN+rVV10, the best at each charge that the defect held. A relaxation stops, often at its first step in the second functional, once it is predicted to gain under 4 meV more in the first or 8 meV in the second, and that gain is counted. One that runs out of steps may have up to 50 meV left. The size correction (after Kumagai and Oba) uses a static permittivity of 12.7 to 16.7 by axis.", "Only the nearest neighbours are listed, so longer bonds may be left out.", "The remaining notes are on the crystal's structure and ground state.", "The gap in r²SCAN+rVV10 is typically 20 to 30% too narrow, by our tests."], "caution": "Some of these results are doubtful; see the notes after them.", "values": {"host_band_gap_eV": 2.05, "stable_charges": [1, 0, -1], "transition_levels": [{"charges": "+1/0", "above_valence_band_eV": 1.54, "below_conduction_band_eV": 0.51}, {"charges": "0/-1", "above_valence_band_eV": 1.95, "below_conduction_band_eV": 0.09}]}, "structure": {"cell": {"a": 8.282, "c": 21.805}, "sites": [["Sr", "3a", 0, 0, 0], ["Ca", "6c", 0, 0, 0.333], ["Ca", "18f", 0.0006, 0.335, 0.7816], ["As", "18f", 0.0008, 0.3375, 0.9224]], "relaxed_in": "r²SCAN+rVV10", "starting_structure": "a calculated one from the Alexandria database"}, "ground_state": {"method": "r²SCAN+rVV10", "program": "our DFT code", "energy_above_hull_meV_per_atom": 20, "magnetic_order": "none"}, "notes_on_the_results": {"notes": ["VASP then ran HSE06 on three of the defect's structures and on the perfect cell, with the atoms held. Those are the states that were stable in r²SCAN or might become so, and the hybrid hasn't tested any other charge. The valence-band top is the perfect cell's highest level, moved by r²SCAN's step from its k-point to the true top, and the gap of 2.0 eV is HSE06's by our DFT code.", "As the Fermi level rises through the gap, the defect's charge goes from +1 to 0, then −1. (+1/0) lies 1.54 eV above the valence-band top and 0.51 eV below the conduction-band bottom. (0/−1) lies 1.95 eV above the valence-band top and 0.09 eV below the conduction-band bottom.", "Counting from the valence-band top, the study from r²SCAN+rVV10's energies, in the same gap, has (+1/0) at 1.44 eV; (0/−1) at 1.93 eV.", "At a charge of +1, it has 4 Ca at 2.29 to 2.32 Å, where As had 6 Ca at 2.86 to 3.23 Å and 1 Sr at 3.27 Å (of which 1 Sr is now 4.17 Å away and 2 Ca are now 4.30 to 4.33 Å away), and lies 1.2 Å off the site. At a charge of 0, with one unpaired electron and 62% of the atoms' spin on one O, five Ca and one Sr, it has 4 Ca at 2.24 Å, where As had 6 Ca at 2.86 to 3.23 Å and 1 Sr at 3.27 Å (of which 1 Sr is now 4.37 Å away and 2 Ca are now 4.49 Å away), and lies 1.6 Å off the site, and 4 Ca atoms have moved 0.6 to 0.7 Å off their sites. At a charge of −1, it has 4 Ca at 2.18 to 2.22 Å, where As had 6 Ca at 2.86 to 3.23 Å and 1 Sr at 3.27 Å (of which 1 Sr is now 4.46 Å away and 2 Ca are now 4.54 Å away), and lies 1.7 Å off the site, and 4 Ca atoms have moved 0.7 to 0.8 Å off their sites.", "The level (0/−1) lies so near the conduction-band bottom that the charge −1 may not be stable."], "on_the_method": {"known_error": "Twenty donors' levels were 0.13 eV from measured ones on average, but the eight deeper than 0.1 eV were 0.3 off and the worst 1.2."}}, "run_times": {"this_property": ["Our DFT code, r²SCAN single point, 2 runs (15 atoms): 11 s (3×3×3 k-mesh) and 18 s (98 k-points) on 4 vCPUs (AMD EPYC).", "Our DFT code, r²SCAN single point with band energies, 2 runs (15 atoms, 3×3×3 k-mesh): 10 s (bands at 31 k-points) and 11 s (bands at 44 k-points) on 16 vCPUs (AMD EPYC).", "Our DFT code, r²SCAN single point with band energies (15 atoms, 3×3×3 k-mesh, bands at 7 k-points): 15 s on 4 vCPUs (AMD EPYC).", "Our DFT code, HSE06 single point with band energies (15 atoms, 3×3×3 k-mesh, bands at 4 k-points): 1.8 min on 16 vCPUs (AMD EPYC).", "Our DFT code, r²SCAN single point with band energies (15 atoms, 4×4×4 k-mesh, bands at 4 k-points): 9 s on 4 vCPUs (AMD EPYC).", "Our DFT code, r²SCAN DFPT Γ-point phonons, permittivity and Born charges with their ground state (15 atoms, 50 k-points, further k-points of its own for the field's response): 70 s on 16 vCPUs (Intel Xeon).", "pydefect, finite-size charge corrections, 15 runs: 2 s each on 4 vCPUs (AMD EPYC), summing to 30 s.", "Its runs, timed or not, include those on the perfect crystal, and the semilocal search for the defect's structures."]}}